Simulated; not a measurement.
{"formula": "Si", "crystal": "Si", "space_group": "Fd-3m", "property": "how much a point defect lowers the lattice thermal conductivity", "of": {"defect": "La on Si's site", "site": "8a (0.125, 0.125, 0.125)", "charge": 0, "unpaired_electrons": 1, "masses_amu": {"La": 138.9, "Si": 28.1}, "1e20_per_cm3_as_percent_of_the_atoms": 0.2}, "method": {"programs": "VASP 6.6.1, with our own scripts for the relaxations and force constants", "steps": ["The defect's spin and starting structure were taken from a separate search of ours in VASP, among several structures. By that search's energies in r²SCAN, set against HSE06's band edges, this is its stable charge for Fermi levels from 0.6 to 0.83 eV above the valence-band top, in a gap of 1.14 eV.", "The aim was to relax it in r²SCAN in supercells of 64 and 216 sites, and in HSE06 and PBEsol in 64, and to take its force constants from moving the nearby atoms by ±0.02 Å, for its scattering of phonons. The runs have a cutoff of 420 eV and one k-point, away from Γ, but for r²SCAN's relaxation in the small supercell, which has 4 symmetric ones."], "sites_in_the_supercells": {"small": 64, "large": 216}}, "no_result": "Its force constants in r²SCAN, in the small supercell, leave one distortion unstable, but relaxing along that gained under 1 meV. So either its well is too flat for these force constants to resolve, or the single k-point has softened it, and no harmonic scattering rates can be given.", "structure": {"host": {"cell_in_Å": {"r²SCAN": {"a": 5.44}, "HSE06": {"a": 5.432}, "PBEsol": {"a": 5.436}}, "sites_in_r²SCAN": [["Si", "8a", 0.125, 0.125, 0.125]], "origin_choice": 2, "starting_structure": "a measured one from the Crystallography Open Database"}}, "run_times": ["r²SCAN relaxation in VASP, 7 runs (64 atoms): 193 to 2,048 s each on 32 vCPUs (AMD EPYC, Intel Xeon).", "r²SCAN relaxation in VASP, 3 runs (64 atoms): 97 to 312 s each on 16 vCPUs (AMD EPYC, Intel Xeon).", "r²SCAN force constants in VASP, 6 runs (64 atoms): 617 to 5,790 s each on 16 vCPUs (AMD EPYC, Intel Xeon).", "the change in the force constants, and the supercell's stability, 2 runs: 1 to 2 s each on 4 vCPUs (AMD EPYC, Intel Xeon)."]}